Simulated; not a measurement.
{"formula": "In3GaN4", "space_group": "Cm", "property": "second-order optical susceptibility", "method": {"name": "r²SCAN perturbation theory to third order, for the electrons at low frequency with the ions held", "program": "The DFT code, with our own scripts for the figures over directions", "known_error": "The error of these figures isn't known, since our tests against measurement counted no such run."}, "notes": ["The response has local fields but no excitons, and keeps r²SCAN's own gap, which is about 0.3 eV on its k-mesh, though a mesh can miss the band edges."], "caution": "Some of these results are doubtful; see the notes after them.", "structure": {"cell": {"a": 12.681, "b": 3.449, "c": 5.992, "beta": 117.93}, "sites": [["In", "2a", 0, 0, 0], ["In", "2a", 0.2441, 0, 0.9068], ["In", "2a", 0.4888, 0, 0.4893], ["Ga", "2a", 0.7457, 0, 0.4176], ["N", "2a", 0.1947, 0, 0.2137], ["N", "2a", 0.4337, 0, 0.0975], ["N", "2a", 0.6827, 0, 0.6624], ["N", "2a", 0.9213, 0, 0.5933]], "relaxed_in": "r²SCAN", "starting_structure": "an ordered model of a disordered alloy, made by putting other elements into a structure from the Materials Project or the Crystallography Open Database and relaxing it with the learned potential PET-OMat"}, "values": {"powder_d_pm_per_V": null, "largest_d_with_pump_and_harmonic_polarised_alike_pm_per_V": null}, "ground_state": {"method": "r²SCAN", "program": "dft", "energy_above_hull_meV_per_atom": 47, "magnetic_order": "none"}, "notes_on_the_results": {"notes": ["This run failed a check, so its figures are only in these notes, as calculated, and aren't given as values. In r²SCAN the least direct gap is only 0.33 eV, which is too small for us to rely on a response of third order.", "d = χ⁽²⁾/2 in pm/V, with x along a, y along b and z normal to both: d₁₂ = +72.8, d₃₂ = +69.3, d₁₁ = +60.0, d₃₃ = +48.7, d₃₁ = −37.4, d₁₃ = +28.7, and symmetry gives the rest.", "Kurtz and Perry's root mean square over orientations, as for a powder, is 84.4 pm/V. With the pump and its harmonic polarised alike, d reaches 123 pm/V, at θ = 61° from z and φ = 64° from x.", "The electrons' refractive index at low frequency is 2.837 for light polarised at θ = 38° from z and φ = 180° from x; 2.876 at θ = 52° from z and φ = 0° from x; 2.885 along b (x lies along a, and z is normal to a and b). Miller's ratio, the powder's d over the cube of the mean susceptibility of 7.22, is 0.225 pm/V. The run bounds its own numerical error at 0.26 pm/V in an entry of d.", "The remaining notes are on the crystal's structure and ground state.", "Another structure of this formula, one from the Materials Project in space group P6_3mc, lies 26 meV per atom below the crystal.", "In r²SCAN, a gap as narrow as this crystal's is often half the real one, or less."]}, "run_times": {"this_property": ["r²SCAN DFPT Raman tensors and χ⁽²⁾ with their ground state (8 atoms, 196 k-points, 1,008-point k-mesh for the density and further k-points of its own for the field's response): 6.2 min on 16 vCPUs (AMD EPYC)."]}}